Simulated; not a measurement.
{"formula": "Na2CeMnS4", "space_group": "Imma", "property": "altermagnetism and spin splitting", "method": {"name": "r²SCAN", "program": "dft", "known_error": "Its classing of a given order agreed with a second analysis for all 137 antiferromagnets in our tests, so it is as sure as the calculated order and structure."}, "notes": ["The remaining notes are on the crystal's structure and ground state.", "r²SCAN leaves the 4f electron of trivalent Ce at the Fermi level, which can make an insulator a metal. A partly filled 4f shell has several states in r²SCAN, and a calculation can end in one that is up to 0.1 eV per atom above the lowest.", "r²SCAN can choose the wrong magnetic order, or give one to a crystal that really has none."], "caution": "The crystal's structure or ground state is in some doubt; see the notes after the results.", "values": {"is_altermagnet": false, "largest_spin_moment_within_a_sphere_μB": 4.37, "best_other_order_less_best_altermagnet_meV_per_magnetic_atom": -4.4}, "structure": {"cell": {"a": 7.72, "b": 8.07, "c": 11.03}, "sites": [["Na", "4a", 0, 0, 0], ["Na", "4c", 0.25, 0.25, 0.25], ["Ce", "4b", 0, 0, 0.5], ["Mn", "4d", 0.25, 0.25, 0.75], ["S", "8h", 0, 0.0281, 0.7437], ["S", "8i", 0.2404, 0.25, 0.507]], "relaxed_in": "r²SCAN", "starting_structure": "a calculated one from the Alexandria database"}, "ground_state": {"method": "r²SCAN", "program": "dft", "energy_above_hull_meV_per_atom": 33, "magnetic_order": "antiferromagnetic"}, "notes_on_the_results": {"notes": ["In the calculated order, spins are opposed in all of the Mn–Mn pairs at 3.86 Å. The real crystal's pattern can be another.", "It isn't an altermagnet, since a translation takes one spin's atoms to the other's, which makes the two spins' bands the same at every k-point. Of the orders that were searched, the best altermagnet lies 4.4 meV per Mn higher. That compares the best order of each sort on the structure and k-points of the search's rougher runs, and so leaves out what each gains by relaxing.", "The remaining notes are on the crystal's structure and ground state.", "Without a U, the gap in r²SCAN of a compound with moments on an open d shell can be several times too narrow.", "Its Ce comes out tetravalent, with no moment, which is doubtful in a compound without N, O, F or Cl: in our tests Ce was trivalent in all 30 such compounds that had a gap and a measured structure, though most of their formulas ask for that. So the real crystal, if it exists, may have moments on Ce, and then a narrower gap or none, whatever the method's usual error."]}}